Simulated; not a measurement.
{"material": "amorphous Si₆₀La₂₅Al₁₅ oxynitride with 48% N", "family": "silicate glasses and oxynitrides", "design": {"base": "Si", "second": "Al", "second_percent": 15, "third": "La", "third_percent": 25, "fourth": null, "fourth_percent": 0, "nitrogen": 48}, "nominal_atomic_percent": {"Al": 6.12, "La": 10.2, "N": 28.42, "O": 30.79, "Si": 24.47}, "method": "One cell of this glass, which learned potentials quenched from the melt and DFT then relaxed. One cell's values scatter about the glass's. Springs kept the hot anions from pairing. So fast a quench leaves more disorder than a real glass has, and the composition may really crystallise or unmix. VASP then calculated the cells in r²SCAN+rVV10 at one k-point, without spin. A cell counts as relaxed if no force is over 0.15 eV/Å. A learned potential proposes how the ions follow a strain or a field, and directions in which it slides are pinned. That can leave one cell's modulus a fifth too high. The moduli are Voigt's averages, an upper bound. Neighbours are counted within 1.32 times the cation's usual distance to its three nearest anions, and their means are over the cations. The mean bond length averages each kind of bond's median. The formation energy is from the elements' crystals and molecules, whose runs had their own cutoff and k-meshes, with no correction. The electrons' responses are plain r²SCAN's. The spectrum is of independent electrons on a finer mesh, with the empty bands raised by HSE06's shift. Tauc's line is fitted where α is 30,000 to 200,000 per cm, and no gap is given where it ends well below the cells' lowest transitions. The index is at 633 nm, from ε∞ in a finite field, with that spectrum's dispersion.", "check_against_measurements": {"summary": "Against measurements on dense films and bulk glasses of oxides and oxynitrides, this method's mean error, and its root-mean-square error in a change, were: density 1% low and 5% (45 cases); Young's modulus 18% low and 21% (29 cases); index 1% high and 3% (34 cases); dielectric constant κ 3% low and 37% (76 cases); Tauc gap 13% low and 23% (31 cases, and 1 with no value). Over amorphous materials of all sorts, they were 1% high and 2% for 50 bond lengths, and 1% high and 13% for 53 coordination numbers. No formation energy or thermal conductivity was compared.", "properties": {"density": {"bar": "met", "least_change_taken_as_resolved": "12%"}, "Young's modulus": {"bar": "missed, with an error in a change of 21% (23% among films), against a bar of 11% and 64% for predicting no change", "least_change_taken_as_resolved": "26%"}, "refractive index": {"bar": "missed, with an error in a change of 4.1% among films, against a bar of 3.5% and 19% for predicting no change", "least_change_taken_as_resolved": "7%"}, "dielectric constant κ": {"bar": "missed, with an error in a change of 37% (45% among films), against a bar of 15% and 90% for predicting no change", "least_change_taken_as_resolved": "45%"}, "Tauc gap": {"bar": "missed, with an error in a change of 23%, against a bar of 9% and 39% for predicting no change", "least_change_taken_as_resolved": "26%"}, "mean bond length": {"bar": "missed, with an error in a change of 2.7% among films, against a bar of 2% and 22% for predicting no change", "least_change_taken_as_resolved": "4%"}, "mean coordination number": {"bar": "missed, with an error in a change of 13% (15% among films), against a bar of 10% and 69% for predicting no change", "least_change_taken_as_resolved": "17%"}}}, "atoms_in_the_cell": {"Al": 6, "La": 10, "N": 28, "O": 30, "Si": 24}, "density_g_per_cm3": 4.068, "youngs_modulus_gpa": 123.758, "mean_coordination": 4.8, "mean_bond_length_angstrom": 2.053, "formation_energy_ev_per_atom": -2.282, "bulk_modulus_gpa": 96.45, "shear_modulus_gpa": 48.112, "failures": [], "structure_from_the_learned_potential": {"cubic_cell_side_angstrom": 10.837, "positions_angstrom": {"Al": [[9.523, 8.496, 1.994], [4.276, 2.89, 9.121], [9.191, 7.651, 8.146], [2.133, 9.811, 1.022], [4.947, 9.28, 6.605], [7.073, 7.177, 6.075]], "La": [[0.653, 6.329, 10.587], [6.839, 8.973, 0.292], [5.679, 4.012, 6.383], [8.338, 4.082, 9.17], [8.242, 10.453, 5.836], [0.69, 6.49, 4.592], [5.845, 6.024, 2.977], [1.519, 9.278, 7.045], [9.41, 1.203, 0.723], [3.761, 0.646, 4.365]], "N": [[0.815, 7.148, 6.817], [3.801, 8.984, 5.126], [5.326, 8.307, 2.708], [6.303, 0.014, 3.747], [10.344, 2.662, 8.099], [6.06, 10.763, 6.789], [1.123, 8.712, 10.816], [5.688, 6.643, 10.098], [2.544, 2.221, 8.803], [9.864, 2.165, 5.25], [1.62, 4.343, 4.176], [0.871, 0.059, 1.87], [2.998, 1.935, 2.442], [3.263, 5.079, 6.251], [1.414, 4.73, 8.293], [0.079, 2.524, 2.635], [9.528, 0.183, 3.466], [10.256, 4.87, 6.193], [1.367, 5.11, 1.668], [8.125, 2.27, 2.773], [4.188, 4.605, 2.064], [3.022, 0.072, 10.557], [8.179, 0.764, 8.438], [1.594, 2.53, 6.298], [9.469, 6.91, 1.18], [5.769, 2.474, 2.18], [10.632, 0.206, 6.947], [1.249, 0.133, 4.696]], "O": [[3.723, 9.712, 7.985], [9.882, 6.063, 8.625], [8.005, 3.37, 6.834], [3.927, 2.642, 0.044], [4.222, 8.695, 10.385], [7.849, 8.722, 2.584], [3.14, 6.851, 3.184], [7.071, 5.745, 7.806], [6.522, 5.807, 5.124], [5.737, 2.207, 8.421], [3.995, 2.884, 5.09], [8.619, 7.898, 6.538], [10.633, 0.298, 9.655], [10.289, 8.815, 8.76], [5.66, 10.655, 9.504], [2.955, 9.454, 2.558], [3.167, 6.762, 8.762], [5.783, 7.785, 7.33], [9.973, 4.924, 3.044], [3.16, 6.558, 0.526], [7.732, 7.914, 9.134], [9.718, 4.413, 0.333], [9.399, 9.577, 0.47], [1.268, 2.158, 0.382], [7.529, 2.883, 0.141], [7.613, 4.847, 1.882], [7.196, 0.285, 1.181], [4.308, 4.505, 8.55], [6.784, 8.576, 4.985], [10.796, 8.716, 3.262]], "Si": [[4.079, 7.064, 10.123], [1.418, 1.653, 1.981], [6.471, 0.685, 8.239], [4.083, 10.089, 9.534], [9.579, 3.373, 6.437], [4.167, 2.947, 1.763], [3.78, 8.419, 3.496], [1.276, 2.998, 7.943], [9.857, 0.941, 8.271], [10.654, 9.502, 10.181], [2.547, 1.664, 10.372], [3.018, 5.339, 7.877], [9.247, 5.339, 1.588], [0.264, 10.359, 3.406], [6.541, 9.184, 3.49], [2.915, 5.681, 1.94], [6.454, 6.978, 8.665], [0.497, 1.258, 5.756], [6.783, 1.062, 2.557], [0.191, 5.704, 7.409], [9.586, 1.87, 3.602], [7.231, 3.254, 1.675], [0.632, 4.142, 2.86], [2.587, 3.737, 5.394]]}}, "structure_relaxed_by_dft": {"cubic_cell_side_angstrom": 10.813, "positions_angstrom": {"Al": [[9.495, 8.467, 2.027], [4.286, 2.918, 9.096], [9.155, 7.631, 8.133], [2.145, 9.801, 0.991], [4.997, 9.254, 6.558], [7.06, 7.134, 6.09]], "La": [[0.636, 6.332, 10.527], [6.822, 8.888, 0.338], [5.706, 3.983, 6.375], [8.291, 4.024, 9.155], [8.239, 10.416, 5.816], [0.91, 6.494, 4.632], [5.771, 5.981, 3.032], [1.516, 9.238, 7.178], [9.349, 1.188, 0.719], [3.726, 0.651, 4.361]], "N": [[0.788, 7.151, 6.87], [3.81, 8.959, 5.093], [5.332, 8.276, 2.674], [6.265, 0.001, 3.776], [10.339, 2.661, 8.064], [6.107, 10.75, 6.809], [1.158, 8.694, 10.743], [5.657, 6.574, 10.084], [2.569, 2.234, 8.766], [9.856, 2.141, 5.237], [1.618, 4.306, 4.112], [0.863, 0.054, 1.839], [2.976, 1.917, 2.421], [3.155, 5.151, 6.166], [1.41, 4.726, 8.278], [0.05, 2.522, 2.592], [9.515, 0.172, 3.429], [10.263, 4.85, 6.163], [1.329, 5.133, 1.644], [8.082, 2.254, 2.793], [4.163, 4.593, 2.031], [3.031, 0.076, 10.507], [8.192, 0.811, 8.535], [1.622, 2.506, 6.267], [9.378, 6.923, 1.137], [5.733, 2.454, 2.199], [10.619, 0.197, 6.95], [1.252, 0.127, 4.674]], "O": [[3.764, 9.716, 7.949], [9.826, 6.031, 8.606], [7.986, 3.338, 6.785], [3.933, 2.649, 0.037], [4.246, 8.678, 10.345], [7.851, 8.684, 2.67], [3.136, 6.843, 3.143], [7.067, 5.722, 7.792], [6.542, 5.758, 5.135], [5.766, 2.241, 8.428], [4.019, 2.922, 5.063], [8.584, 7.909, 6.528], [10.645, 0.3, 9.653], [10.233, 8.798, 8.771], [5.687, 10.647, 9.512], [2.976, 9.459, 2.519], [3.158, 6.78, 8.712], [5.755, 7.74, 7.327], [9.919, 4.941, 3.022], [3.124, 6.554, 0.494], [7.697, 7.897, 9.125], [9.653, 4.412, 0.326], [9.39, 9.553, 0.496], [1.269, 2.162, 0.353], [7.486, 2.87, 0.16], [7.554, 4.848, 1.894], [7.16, 0.237, 1.209], [4.282, 4.504, 8.437], [6.678, 8.551, 5.04], [10.81, 8.671, 3.246]], "Si": [[4.067, 7.052, 10.085], [1.394, 1.65, 1.949], [6.501, 0.706, 8.266], [4.117, 10.082, 9.505], [9.574, 3.362, 6.411], [4.144, 2.933, 1.755], [3.789, 8.416, 3.455], [1.291, 2.995, 7.912], [9.858, 0.95, 8.272], [10.632, 9.487, 10.18], [2.553, 1.666, 10.329], [2.983, 5.366, 7.813], [9.182, 5.354, 1.575], [0.279, 10.325, 3.383], [6.51, 9.145, 3.519], [2.889, 5.664, 1.895], [6.426, 6.942, 8.662], [0.51, 1.236, 5.746], [6.746, 1.04, 2.573], [0.167, 5.678, 7.406], [9.565, 1.856, 3.591], [7.187, 3.245, 1.698], [0.586, 4.154, 2.822], [2.578, 3.739, 5.353]]}}, "run_times": ["melt and quench on the learned potential PET-MAD-S 1.6 (with VASP's single points, to correct its pressure), 6 runs (98 to 101 atoms): 3,095 to 3,793 s each on 4 vCPUs (Intel Xeon).", "r²SCAN+rVV10 relaxation in VASP, 6 runs (98 to 101 atoms): 466 to 4,636 s each on 16 vCPUs (AMD EPYC).", "r²SCAN response to a field in VASP, 4 runs (98 atoms): 871 to 2,984 s each on 16 vCPUs (AMD EPYC, Intel Xeon).", "r²SCAN+rVV10 force constants in VASP, 4 runs (98 atoms): 718 to 1,255 s each on 16 vCPUs (AMD EPYC).", "r²SCAN+rVV10 elastic constants in VASP, 6 runs (98 to 101 atoms): 921 to 1,984 s each on 16 vCPUs (AMD EPYC).", "HSE06 levels in VASP, 4 runs (98 atoms): 199 to 245 s each on 16 vCPUs (AMD EPYC, Intel Xeon).", "r²SCAN optical spectrum in VASP, 4 runs (98 atoms): 595 to 1,161 s each on 16 vCPUs (AMD EPYC, Intel Xeon)."]}